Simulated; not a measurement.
{"formula": "Ba3Ho2P4S16", "space_group": "Pbcn", "property": "relaxed structure and ground state", "method": {"name": "r²SCAN+D3", "program": "our DFT code", "in_general": "The crystal is relaxed with density functional theory in our DFT code, a plane-wave PAW code, using r²SCAN+D3, with spin. That is r²SCAN, a meta-GGA functional, with the D3(BJ) correction for dispersion forces. DFT starts from a learned potential's guess (PET-MAD or PET-OMat) where that lies near the starting structure, and from the starting structure too where the guess goes far. A few collinear magnetic orders are tried wherever a moment survives, and the relaxation keeps the starting symmetry unless such an order lowers it. All this is at 0 K, for perfectly ordered crystals, without zero-point energy, spin–orbit coupling or a Hubbard U. D3 adds an attraction between pairs of atoms, whose strength goes by their elements and their numbers of neighbours. It is used with Becke–Johnson damping and without its three-body term. D4 has one, but its pair terms differ too, since they depend on charges and have other fitted numbers. In the binding between layers, chains or molecules, that difference outweighed the triples in about half of 38 crystals that we compared. For some elements the pairs' strength can change abruptly with the number of neighbours, which put steps of up to 75 meV per atom in the energies of their measured crystals as we scaled the cells. Such steps turned up with Cr, Mn, Fe, Co, Ni, Ge, Mo, Tc, Ru, Pd, In, Sn, W, Re, Tl and Pb, though seldom with some of them.", "caveats": ["Holding 4f in the core leaves false steps in formation energy. Beyond La's own error against measurement, our sesquioxides in plain r²SCAN are bound too weakly by 0.4 eV for each Pr, 0.25 for Nd and 0.1 for Sm, and too strongly by up to 0.1 for Tb to Er and 0.2 for Tm.", "The steps are smaller in alloys. The energy above competing phases mostly cancels these steps. A frozen 4f shell overstates the lanthanides' contraction. In our r²SCAN tests against measured cells, insulators' volumes were typically 2% too large with Pr or Nd and 1 to 2% too small with Dy to Tm, against 0.5% too large with Y, La or Lu.", "Our PAW files hold the 4f electrons of Ho in the core, as those of a trivalent ion, so its 4f moments and levels are left out unless a method treats that shell by name."]}, "notes": ["Ho is calculated as trivalent, with its 4f electrons held in the core, so their moment and levels are left out. Its PAW file is pslibrary's, regenerated by Quantum ESPRESSO 7.5's atomic code with an added f projector that was set by agreement with VASP.", "Holding 4f in the core leaves false steps in formation energy. Beyond La's own error against measurement, our sesquioxides in plain r²SCAN are bound too weakly by 0.4 eV for each Pr, 0.25 for Nd and 0.1 for Sm, and too strongly by up to 0.1 for Tb to Er and 0.2 for Tm. Gd's and Lu's, with 4f in the valence, are 0.15 and 0.2 too weak on that scale. The steps are smaller in alloys. The energy above competing phases mostly cancels these steps. A frozen 4f shell overstates the lanthanides' contraction. In our r²SCAN tests against measured cells, insulators' volumes were typically 2% too large with Pr or Nd and 1 to 2% too small with Dy to Tm, against 0.5% too large with Y, La or Lu."], "values": {"volume_Å3_per_atom": 24.53, "density_g_per_cm3": 3.73, "formation_energy_eV_per_atom": -1.4, "band_gap_eV": 2.71, "least_direct_gap_eV": 2.73, "magnetic_order_without_4f_moments": "none"}, "structure": {"cell": {"a": 19.075, "b": 10.231, "c": 12.572}, "sites": [["Ba", "4c", 0, 0.1187, 0.25], ["Ba", "8d", 0.2276, 0.2129, 0.6122], ["Ho", "8d", 0.0736, 0.3712, 0.8876], ["P", "8d", 0.1027, 0.4952, 0.1399], ["P", "8d", 0.1309, 0.0605, 0.9525], ["S", "8d", 0.0157, 0.3874, 0.099], ["S", "8d", 0.0314, 0.1191, 0.9154], ["S", "8d", 0.0686, 0.3188, 0.6697], ["S", "8d", 0.1466, 0.0681, 0.1148], ["S", "8d", 0.1499, 0.1194, 0.3952], ["S", "8d", 0.1523, 0.4337, 0.2707], ["S", "8d", 0.1682, 0.4954, 0.5136], ["S", "8d", 0.1922, 0.2071, 0.8866]], "relaxed_in": "r²SCAN+D3", "starting_structure": "a measured one from the Crystallography Open Database", "before_relaxation": {"space_group": "Pbcn", "cell": {"a": 19.088, "b": 10.248, "c": 12.565}, "sites": [["Ba", "4c", 0, 0.1194, 0.25], ["Ba", "8d", 0.2275, 0.2105, 0.6114], ["Ho", "8d", 0.0733, 0.372, 0.8869], ["P", "8d", 0.1023, 0.4949, 0.1396], ["P", "8d", 0.131, 0.0621, 0.9515], ["S", "8d", 0.0157, 0.3869, 0.0988], ["S", "8d", 0.0315, 0.1194, 0.9145], ["S", "8d", 0.0691, 0.3194, 0.6691], ["S", "8d", 0.1469, 0.0697, 0.113], ["S", "8d", 0.1502, 0.1173, 0.3942], ["S", "8d", 0.1522, 0.4328, 0.2698], ["S", "8d", 0.1677, 0.494, 0.5137], ["S", "8d", 0.1921, 0.2078, 0.8853]]}}, "measured": ["The calculation began from the structure of COD 4000673 (Klawitter et al., Chemistry of Materials, 2005, doi:10.1021/cm051860n)."], "notes_on_the_results": {"notes": ["Relaxed Ba₃Ho₂P₄S₁₆: space group Pbcn, 100 atoms in the primitive cell, 24.53 Å³ per atom, 3.73 g/cm³", "Neighbours: Ba1 has 8 S at 3.26 to 3.39 Å [distorted BaS₈ cube]. Ba2 has 9 S at 3.23 to 3.52 Å. Ho has 8 S at 2.72 to 3.00 Å. P1 and P2 have 4 S at 2.00 to 2.07 Å. S1 and S3 have 1 P at 2.05 to 2.06 Å, 2 Ho at 2.79 to 3.00 Å and 1 Ba at 3.30 to 3.35 Å. S2 and S6 have 1 P at 2.00 to 2.04 Å, 1 Ho at 2.72 to 2.90 Å and 1 Ba at 3.26 to 3.39 Å. S4 has 1 P at 2.06 Å and 3 Ba (1 at 3.26, 1 at 3.28 and 1 at 3.31 Å). S5 has 1 P at 2.01 Å and 2 Ba at 3.25 and 3.39 Å. S7 and S8 have 1 P at 2.02 to 2.07 Å, 1 Ho at 2.76 to 2.82 Å and 2 Ba at 3.23 to 3.52 Å. The shortest Ba–P distance is 3.84 Å.", "Formation energy: −1.400 eV per atom, from bcc Ba (space group Im-3m), hcp Ho (space group P6_3/mmc, with weak ferromagnetic 5d moments in r²SCAN+D3), black P (space group Cmce; measured enthalpies usually start from red P or else from white P, which lies higher) and orthorhombic S₈ (space group Fddd).", "Magnetism: no moments survive from a start with parallel spins. Ho's 4f moment is left out, since its 4f electrons are held in the core.", "Band gap (r²SCAN+D3): 2.71 eV, indirect, from Γ to a point near k = (0.02, 0.26, 0.26). At their nearest, the two edges' k-points lie 0.21 Å⁻¹ apart. The least direct gap is 2.73 eV, at a point near k = (0, 0, 0.17). Here k is in the reciprocal axes of the conventional cell."]}, "run_times": {"this_calculation": ["The learned potential PET-OMat, first guess at the structure, which DFT may not use (100 atoms): 23 s on 4 vCPUs (AMD EPYC).", "Our DFT code, r²SCAN+D3 single point, 2 runs (100 atoms): 99 s (18 k-points) and 2.1 min (4 k-points, spin-polarised) on 16 vCPUs.", "Our DFT code, r²SCAN+D3 relaxation (100 atoms, 4 k-points, 9 steps): 76 s on 16 vCPUs (Intel Xeon).", "Our DFT code, r²SCAN+D3 single point with band energies, 3 runs (100 atoms, 4 k-points): from 71 s (bands at 20 k-points) to 2.2 min (bands at 36 k-points) on 16 vCPUs, summing to 4.7 min.", "s-dftd3, D3 dispersion energies at several volumes (100 atoms): 1 s on 4 vCPUs (Intel Xeon).", "Together these used 2.6 vCPU-hours."]}}